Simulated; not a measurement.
{"formula": "Cs2Cu2TiSe4", "space_group": "P4_2/mcm", "property": "orbital make-up of the electronic states", "method": {"name": "r²SCAN+rVV10, with Löwdin's projections of the states", "program": "our DFT code", "known_error": "In our tests on 61 crystals, our DFT code and VASP agreed within 0.05 eV on a centre and 1 point on a share nine times in ten, but another choice of orbitals often changes a share by 10 to 60% of itself, and typically moves a centre by 0.1 eV, or by 0.3 for an early metal's d and 0.7 for a metal's p."}, "notes": ["Our DFT code projects the states on free atoms' orbitals, made orthogonal by Löwdin's method, and our own script averages over energy, so counts and shares are approximate.", "A shell's centre is the mean energy of the middle 80% of its filled states, over all its element's atoms, and its marks are the means around their 10% and 90% points. Its count includes its share of the bonds, so a formally empty shell has one too.", "Energies are from the valence-band top, and states are counted down to −12 eV, or −17 for Cs 5p, Ti 3d and Se 4p. A shell may have gaps between its marks, so its centre is a mean and needn't be a level. Weight in a distant band can pull a mark far out, and the centre too.", "The shares of the highest filled and the lowest empty state are means over any states that are degenerate with them. Those within 0.3 eV can differ, since a flatter band nearby can outweigh that state.", "The rest of the states lies in shells that aren't named, such as most elements' outer s, or in no orbital, as between the atoms. Most metals' empty p shells aren't projected on, so their neighbours' counts and shares take in part of that weight.", "The empty d shell of Cs isn't projected on, so the other atoms' shares take in part of that weight.", "These states are calculated without spin–orbit coupling, which would split Cs 5p and Se 4p.", "The remaining notes are on the crystal's structure and ground state.", "r²SCAN+rVV10 puts Cu's and Ag's filled d levels too high, so such a compound's gap is typically 0.6 to 1.1 eV too narrow, and can close."], "values": {"filled_shells": {"Cs 5p": {"electrons_per_atom": 6.0, "centre_eV": -8.73, "lower_mark_eV": -9.1, "upper_mark_eV": -8.3}, "Cu 3d": {"electrons_per_atom": 9.7, "centre_eV": -1.82, "lower_mark_eV": -3.3, "upper_mark_eV": -0.6}, "Ti 3d": {"electrons_per_atom": 2.8, "centre_eV": -2.24, "lower_mark_eV": null, "upper_mark_eV": -0.7}, "Se 4p": {"electrons_per_atom": 4.9, "centre_eV": -2.67, "lower_mark_eV": -4.3, "upper_mark_eV": -0.6}}, "shares_within_0.3_eV_of_the_valence_band_top_percent": {"Se 4p": 55, "Cu 3d": 39, "Ti 3d": 3, "the rest": 3}, "shares_within_0.3_eV_of_the_conduction_band_bottom_percent": {"Ti 3d": 63, "Se 4p": 13, "Cu 3d": 2, "the rest": 22}, "shares_of_the_highest_filled_state_percent": {"Se 4p": 57, "Cu 3d": 41, "the rest": 2}, "shares_of_the_lowest_empty_state_percent": {"Ti 3d": 51, "Se 4p": 11, "the rest": 37}}, "structure": {"cell": {"a": 5.815, "c": 14.292}, "sites": [["Cs", "4i", 0.2592, 0.2592, 0], ["Cu", "4e", 0, 0.5, 0.25], ["Ti", "2b", 0, 0, 0.25], ["Se", "8o", 0.242, 0.242, 0.3439]], "relaxed_in": "r²SCAN+rVV10", "starting_structure": "a measured one from the Crystallography Open Database"}, "ground_state": {"method": "r²SCAN+rVV10", "program": "our DFT code", "energy_above_hull_meV_per_atom": 0, "magnetic_order": "none"}, "notes_on_the_results": {"notes": ["Part of Ti 3d lies far down, among the s bands, which pull its lower mark down to −6.2 eV, so that isn't given as a value.", "The highest energy at which Cs 5p holds most of the states is −8.25 eV, and the next band begins 3.10 eV above that."]}, "run_times": {"this_property": ["Our DFT code, r²SCAN+rVV10 single point with density of states (18 atoms, 75 k-points, 400-point k-mesh for the density of states): 23 s on 16 vCPUs (AMD EPYC)."]}}